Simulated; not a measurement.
{"formula": "Ti2NiPd", "space_group": "Pmm2", "property": "electric field gradients and quadrupole couplings", "method": {"name": "r²SCAN", "program": "our DFT code", "known_error": "In our tests on 74 crystals, none a known magnet or with a U, 83 quadrupole couplings lay typically 10% from the measured ones, but small ones can be far off, and in four salts with nearly degenerate d orbitals Fe's Mössbauer splittings were mostly 1.6 to 3 times too large."}, "notes": ["The gradients are for atoms at rest. Vzz is the tensor's principal value of largest size. A coupling is the size of eQVzz/h, for the isotope's tabulated quadrupole moment Q (Stone, IAEA, INDC(NDS)-0833, 2021). A site's number counts its element's sites in the structure's order.", "The gradient at Pd is what is left of large parts that cancel. In our repeats of gradients over 0.3 × 10²¹ V/m² that passed our other checks, our DFT code's and VASP's sizes differed by over a quarter at 3 of 36 sites of Pd and 12 of 55 of Pt.", "The gradient at Ni is less sure than the known error says. In our repeats of gradients over 0.3 × 10²¹ V/m² that passed our other checks, our DFT code's and VASP's sizes differed by over a quarter at 17 of 48 sites of Ni and 12 of 44 of Ir, against 4% of all others.", "The gradients are those of the magnetic state, whose order, uneven filling of the orbitals or slight distortion can give a site a gradient or an asymmetry that the structure's symmetry forbids. Where it makes a site's atoms differ, the largest is given. An NQR line leaves out the hyperfine field of that order, which would split it."], "caution": "Some of these results are doubtful; see the notes after them.", "structure": {"cell": {"a": 2.756, "b": 4.409, "c": 4.761}, "sites": [["Ti", "1a", 0, 0, 0], ["Ti", "1b", 0, 0.5, 0.4181], ["Ni", "1c", 0.5, 0, 0.5233], ["Pd", "1d", 0.5, 0.5, 0.8897]], "relaxed_in": "r²SCAN", "starting_structure": "a calculated one from the Materials Project"}, "values": {"sites": {"Ti1": {"Vzz_1e21_V_per_m2": -0.87, "asymmetry": 0.39, "Vzz_axis": "along b", "isotope": "49Ti", "quadrupole_coupling_size_MHz": 5.2, "highest_NQR_line_MHz": 1.1}, "Ti2": {"Vzz_1e21_V_per_m2": -0.8, "asymmetry": 0.65, "Vzz_axis": "along c", "isotope": "49Ti", "quadrupole_coupling_size_MHz": 4.75, "highest_NQR_line_MHz": 0.973}, "Ni": {"Vzz_1e21_V_per_m2": -1.14, "asymmetry": 0.18, "isotope": "61Ni", "quadrupole_coupling_size_MHz": 4.47, "highest_NQR_line_MHz": 2.25}, "Pd": {"Vzz_1e21_V_per_m2": -1.23, "asymmetry": 0.46, "isotope": "105Pd", "quadrupole_coupling_size_MHz": 19.6, "highest_NQR_line_MHz": 5.66}}}, "ground_state": {"method": "r²SCAN", "program": "our DFT code", "energy_above_hull_meV_per_atom": 69, "magnetic_order": "antiferromagnetic", "kind_of_order_is_decided_in_this_method": false}, "notes_on_the_results": {"notes": ["At Ni and Pd, a coarser mesh of k-points may change the gradient by up to a quarter, or by 0.04 × 10²¹ V/m² where it is small.", "The remaining notes are on the crystal's structure and ground state.", "The magnetic order is undecided, since the lowest states are too close to rank with confidence. DFT often gives a metal weak moments that the real one lacks, so this one's may not be real."]}, "run_times": {"this_property": ["Our DFT code, r²SCAN single point with electric field gradients, 2 runs (8 atoms, spin-polarised): 72 s (1,600 k-points) and 2.2 min (3,276 k-points) on 16 vCPUs (AMD EPYC)."]}}